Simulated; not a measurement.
{"formula": "NiCr3O6", "space_group": "R3", "property": "magnetic ground state among collinear orders", "method": {"name": "r²SCAN+U (U = 2.4 eV on Ni and 1 eV on Cr)", "program": "dft", "known_error": "On oxides and halides with a U in our tests, it told rightly whether a magnet has a net moment or is an antiferromagnet in 158 of 184, missed measured ordered moments by 0.3 μB on average, and gave an order to 10 of 11 that really have none. Its competing phases and elements may have used any of our builds. Put on one zero, their energies agreed within 0.13 meV per atom in nine of ten, but about one magnetic run in fifty ended in another state."}, "notes": ["The moments are spins alone, and a site's is that within a sphere whose radius is about 0.4 of its atom's shortest bond.", "A label such as Cr1 counts that element's sites, in the structure's order.", "In our tests on oxides, the gap in r²SCAN with a U missed measured ones by 0.5 eV on average, and was about as often too wide as too narrow."], "caution": "Some of these results are doubtful; see the notes after them.", "values": {"magnetic_order": "antiferromagnetic", "kind_of_order_is_decided_in_this_method": true, "net_moment_μB_per_formula_unit": 0.0, "site_moments_μB": {"Ni": [1.64, -1.64], "Cr1": [2.36, -2.36], "Cr2": [1.99, -1.99], "Cr3": [2.31, -2.31], "O2": [0.04, -0.04]}, "list_of_orders": [{"order": "the ground state's order (spins opposed in all of the Cr2–Cr3 pairs at 2.70 Å, none of the Cr1–Ni pairs at 2.71 Å, none of the Cr1–Cr2 pairs at 2.90 Å, all of the Cr2–Ni pairs at 3.63 Å, none of the Cr1–Cr3 pairs at 3.63 Å, all at 3.67 Å and none of the Cr2–Ni pairs at 3.67 Å)", "energy_meV_per_magnetic_atom": -11.3}, {"order": "Cr opposed to Ni (spins opposed in none of the Cr2–Cr3 pairs at 2.70 Å, all of the Cr1–Ni pairs at 2.71 Å, none of the Cr1–Cr2 pairs at 2.90 Å, all of the Cr2–Ni pairs at 3.63 Å, none of the Cr1–Cr3 pairs at 3.63 Å, none at 3.67 Å and all of the Cr2–Ni pairs at 3.67 Å)", "energy_meV_per_magnetic_atom": -8.5}, {"order": "spins opposed in none of the Cr2–Cr3 pairs at 2.70 Å, all of the Cr1–Ni pairs at 2.71 Å, all of the Cr1–Cr2 pairs at 2.90 Å, none of the Cr2–Ni pairs at 3.63 Å, all of the Cr1–Cr3 pairs at 3.63 Å, all at 3.67 Å and none of the Cr2–Ni pairs at 3.67 Å", "energy_meV_per_magnetic_atom": -2.8}, {"order": "parallel spins", "energy_meV_per_magnetic_atom": 0}]}, "structure": {"cell": {"a": 4.963, "c": 13.532}, "sites": [["Ni", "3a", 0, 0, 0], ["Cr", "3a", 0, 0, 0.1998], ["Cr", "3a", 0, 0, 0.5057], ["Cr", "3a", 0, 0, 0.7035], ["O", "9b", 0.0028, 0.6844, 0.1069], ["O", "9b", 0.0428, 0.3634, 0.2695]], "relaxed_in": "r²SCAN+U (U = 2.4 eV on Ni and 1 eV on Cr)", "starting_structure": "a calculated one from the Open Quantum Materials Database"}, "ground_state": {"method": "r²SCAN+U", "program": "dft", "energy_above_hull_meV_per_atom": 28}, "notes_on_the_results": {"notes": ["By their coarse meshes of k-points, the list's energies can be several meV off.", "Spins are opposed in all of the Cr2–Cr3 pairs at 2.68 Å and in none of the Cr1–Ni pairs at 2.70 Å. The spins form (001) layers 2.3 Å apart, two up and two down.", "This is the lowest state found from 33 collinear starts. The list's distances and energies, per Ni or Cr atom, are from rougher runs with fewer k-points, on the structure relaxed from parallel spins. With the two compared states relaxed and with the full k-points, this state lies 16.7 meV per Ni or Cr atom below parallel spins. The list leaves out further states, from −2.1 up.", "The electrons with a U may settle in several states, and this is the lowest that a search found in this cell."]}}